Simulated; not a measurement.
{"series": "Monolayers with Si on the site of a cation beside a vacancy on the site of an anion", "what_changes": "the host", "about": "These values are gathered from the members' own records, and the series may have further members that aren't given here. A pair of members is compared in the methods that have both. The methods disagree on it if two put it in opposite orders, each by more than any stated margin, and it's otherwise too close to tell if one is within that margin. Signs are counted likewise. A percentage is null where the mean size is within the margin. Agreement between methods doesn't show that they're right.", "quantities": [{"quantity": "the neutral defect's formation energy, with every element from its own phase, in eV", "methods_and_checks": ["Plane-wave DFT, of single defects or pairs in free-standing monolayers, in cells of 72 to 252 sites at Γ, with no spin–orbit coupling. Each charge's lowest shape and spin was searched for, and charged cells are corrected to a lone defect. HSE06, r²SCAN+rVV10 and rev-vdW-DF2 are relaxed on their own lattices. The screened hybrid, whose exact exchange follows the sheet's screening, is a single point on HSE06's structure. X_Y is X on a site of Y, v a vacancy, ad an adatom and i an interstitial. The levels missed their lab check, by about 15% of the gap against 12 that were measured on substrates, and ordered those no better than chance. HSE06's type of doping was right in 24 of 26 cases. No formation energy was checked against a measurement."], "members": [{"member": "Si_Mo–v_S in MoS₂", "HSE06": 5.3, "r²SCAN+rVV10": 5.21, "rev-vdW-DF2": 5.26}, {"member": "Si_W–v_S in WS₂", "HSE06": 5.69, "r²SCAN+rVV10": 5.54, "rev-vdW-DF2": 5.57}, {"member": "Si_W–v_Se in WSe₂", "HSE06": 5.15, "r²SCAN+rVV10": 4.93, "rev-vdW-DF2": 4.85}, {"member": "Si_Mo–v_Se in MoSe₂", "HSE06": 5.12, "r²SCAN+rVV10": 4.96, "rev-vdW-DF2": 4.87}, {"member": "Si_Mo–v_Te in MoTe₂", "HSE06": 3.85, "r²SCAN+rVV10": 3.7, "rev-vdW-DF2": 3.71}, {"member": "Si_B–v_N in h-BN", "HSE06": 7.44, "r²SCAN+rVV10": 7.48, "rev-vdW-DF2": 7.17}, {"member": "Si_In–v_Se in InSe", "HSE06": 3.93, "r²SCAN+rVV10": 3.83, "rev-vdW-DF2": 3.2}, {"member": "Si_Hf–v_S in HfS₂", "note": "The defect overlaps its images, so this value depends on the cell's size. In r²SCAN+rVV10 it moves by +0.25 eV from Γ to the zone's boundary.", "HSE06": 6.84, "r²SCAN+rVV10": 6.93, "rev-vdW-DF2": 6.07}, {"member": "Si_Sn–v_S in SnS₂", "HSE06": 1.43, "r²SCAN+rVV10": 1.77}, {"member": "Si_Sn–v_Se in SnSe₂", "note": "The defect overlaps its images, so this value depends on the cell's size. In r²SCAN+rVV10 it moves by +0.12 eV from Γ to the zone's boundary.", "HSE06": 1.39, "r²SCAN+rVV10": 1.68, "rev-vdW-DF2": 1.01}, {"member": "Si_Ga–v_Se in GaSe", "note": "At the charge 0, r²SCAN+rVV10 has another shape or spin than HSE06, and rev-vdW-DF2 starts from that.", "HSE06": 4.24, "r²SCAN+rVV10": 4.07, "rev-vdW-DF2": 3.59}, {"member": "Si_Ga–v_S in GaS", "HSE06": 4.24, "r²SCAN+rVV10": 4.17, "rev-vdW-DF2": 3.68}, {"member": "Si_Ge–v_S in GeS", "HSE06": 2.09, "r²SCAN+rVV10": 2.15, "rev-vdW-DF2": 2.09}]}, {"quantity": "the (+1/0) level, in eV above the middle of each method's own gap"}, {"quantity": "the (0/-1) level, in eV above the middle of each method's own gap"}]}